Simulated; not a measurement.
{"formula": "MnB2", "space_group": "P6/mmm", "property": "relaxed structure and ground state", "method": {"name": "vdW-DF-cx", "program": "VASP 6.6.1", "in_general": "The crystal is relaxed with density functional theory in VASP, a plane-wave PAW code, using vdW-DF-cx, a nonlocal van der Waals functional, with spin. DFT starts from a learned potential's guess (PET-MAD or PET-OMat) where that lies near the starting structure, and from the starting structure too where the guess goes far. A few collinear magnetic orders are tried wherever a moment survives, and the relaxation keeps the starting symmetry unless such an order lowers it. All this is at 0 K, for perfectly ordered crystals, without zero-point energy, spin–orbit coupling or a Hubbard U. VASP gives the energies, forces and stresses, and our own optimiser moves the atoms and the cell, with the stress corrected for the finite cutoff.", "caveats": ["This functional's exchange is a GGA's, which makes a magnetic insulator's gap far too narrow, or closes it. In our test rev-vdW-DF2 gave NiCl₂ 1.0 eV, where HSE06 gave 4.2."]}, "notes": ["This functional's exchange is a GGA's, which makes a magnetic insulator's gap far too narrow, or closes it. In our test rev-vdW-DF2 gave NiCl₂ 1.0 eV, where HSE06 gave 4.2."], "values": {"volume_Å3_per_atom": 7.55, "density_g_per_cm3": 5.61, "formation_energy_eV_per_atom": -0.333, "band_gap_eV": 0.0, "magnetic_order": "antiferromagnetic", "net_spin_moment_μB_per_formula_unit": 0.0, "largest_atomic_spin_moment_μB": 2.17}, "structure": {"cell": {"a": 2.995, "c": 2.916}, "sites": [["Mn", "1a", 0, 0, 0], ["B", "2d", "1/3", "2/3", 0.5]], "relaxed_in": "vdW-DF-cx", "starting_structure": "a measured one from the Crystallography Open Database", "before_relaxation": {"space_group": "P6/mmm", "cell": {"a": 3.007, "c": 3.037}, "sites": [["Mn", "1a", 0, 0, 0], ["B", "2d", "1/3", "2/3", 0.5]]}}, "measured": ["Measured at an unlisted temperature: a = 3.007 Å and c = 3.037 Å (Acta Chemica Scandinavica, 1960; COD 9015638). The relaxed volume is 4.8% smaller."], "notes_on_the_results": {"notes": ["Relaxed MnB₂: space group P6/mmm, 3 atoms in the primitive cell, 7.55 Å³ per atom, 5.61 g/cm³", "Neighbours: Mn has 12 B at 2.26 Å and 8 Mn (2 at 2.92 and 6 at 3.00 Å). B has 3 B at 1.73 Å and 6 Mn at 2.26 Å.", "Formation energy: −0.333 eV per atom, from antiferromagnetic fcc Mn (space group Fm-3m, not its usual form) and α-rhombohedral B (space group R-3m).", "Magnetism: antiferromagnetic, with no net moment. Spins are opposed in all of the Mn–Mn pairs at 2.92 Å and in none at 3.00 Å. The spins form alternating (001) layers, 2.9 Å apart. The moments within atomic spheres, whose radii are about 0.4 of each atom's shortest bond and so grow with it, are Mn ±2.17 μB.", "This is the lowest state found from 13 collinear starts. On the structure relaxed from parallel spins, rougher runs with fewer k-points give the states these energies in meV per Mn, by the share of Mn–Mn pairs that are opposed: this order (all at 2.90 Å, none at 2.98 Å and none at 5.16 Å), −60; half at 2.90 Å, none at 2.98 Å and none at 5.16 Å, −6.9; parallel (1.7 μB on Mn), 0; none at 2.90 Å, 1/3 at 2.98 Å and 2/3 at 5.16 Å (1.6 μB on Mn), +61. With each relaxed and with the full k-points, this state lies 66 meV per Mn below parallel spins. The list leaves out further states, from +149 up.", "Band gap (vdW-DF-cx): none, so it is a metal. Its electrons could fill whole bands, but these overlap the next by at least 0.77 eV. The density of states at the Fermi level, averaged over about 0.1 eV, is 0.17 per eV per atom."]}, "run_times": {"this_calculation": ["VASP, vdW-DF-cx single point, 21 runs: from 14 s (3 atoms, 252 k-points, spin-polarised, light settings) to 2.1 min (12 atoms, 396 k-points, spin-polarised, light settings) on 16 vCPUs, summing to 13 min.", "The learned potential PET-OMat, finite-difference Hessian to precondition DFT's relaxation, 5 runs: from 9 s to 10 s (both of those: 3 atoms) on 4 vCPUs, summing to 46 s.", "VASP, vdW-DF-cx relaxation, 5 runs (spin-polarised): from 67 s (3 atoms, 10×10×10 k-mesh, 3 steps) to 2.7 min (6 atoms, 500 k-points, 4 steps) on 16 vCPUs, summing to 9.8 min.", "VASP, vdW-DF-cx single point with band energies (6 atoms, 1,183 k-points, bands at 196 k-points, spin-polarised): 69 s on 16 vCPUs (AMD EPYC).", "Together these used 6.5 vCPU-hours."]}}